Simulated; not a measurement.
{"formula": "Y2Rh2Ga", "space_group": "Immm", "property": "optical response and colour of a metal", "method": {"name": "r²SCAN", "program": "dft", "known_error": "In our tests on 21 metals, its reflectance near 633 nm missed the measured one by 4 percentage points in the median, but by 19 to 28 in copper, TiN and AuAl₂, and in an earlier test by 38 in VN."}, "notes": ["The spectrum is that of independent particles, without local fields or spin–orbit coupling. The free electrons' damping isn't calculated, but taken as 0.1 eV. The transitions between bands are smeared by 0.1 eV, and their lifetimes, which would smooth peaks and dips, are left out.", "A reflectance is a flat surface's at normal incidence, and the colour is that of its mirror reflection in daylight. They and ε are means over polarisations. The film is free-standing and has that mean ε, and the sunlight is AM1.5G. The sphere is far smaller than the wavelength, and a value for a range is a mean over photon energy. The dip is the lowest clear local minimum from 390 to 750 nm, and its place is only rough.", "The lowest plasmon is taken as the first energy at which ε₁ rises through zero with an ε₂ under 2, or under 5 if that zero is sharp. The strongest peak of energy loss can lie far higher. Over 8 eV ε₁ often grazes zero, so the plasmon can be many eV wide, and another zero could have counted. Its energy hasn't been tested against measurement."], "values": {"unscreened_plasma_energy_of_free_electrons_eV": 3.78, "least_unscreened_plasma_energy_over_polarisations_eV": 2.59, "polarisation_of_plasmon_and_onset": "along a", "lowest_plasmon_eV": 12.48, "interband_onset_eV": null, "reflectance_percent": {"450 nm": 45, "550 nm": 44, "633 nm": 51, "650 nm": 51}, "permittivity_at_633_nm": {"ε1": 1.1, "ε2": 14}, "dip_in_reflectance": {"wavelength_nm": 510, "reflectance_percent": 43}, "interband_ε2": {"0.5 eV": 66, "0.75 eV": 45, "1 eV": 30, "1.25 eV": 17, "1.5 eV": 16, "2 eV": 14, "3 eV": 17, "5 eV": 7.6}, "colour_CIELAB": {"L*": 73, "a*": 6, "b*": 0, "C*": 6}, "sunlight_absorbed_by_an_opaque_piece_percent": 44, "daylight_through_a_10_nm_film_percent": 33, "width_of_hyperbolic_range_eV": 0.0, "absorption_of_a_small_sphere_in_water_um2_per_um3": {"400 to 700 nm": 15, "700 to 1350 nm": 6.1}, "mean_interband_ε2_from_800_to_2500_nm": 32}, "structure": {"cell": {"a": 4.128, "b": 5.803, "c": 8.324}, "sites": [["Y", "4i", 0, 0, 0.2992], ["Rh", "4g", 0, 0.2577, 0], ["Ga", "2b", 0, 0.5, 0.5]], "relaxed_in": "r²SCAN", "starting_structure": "a calculated one, made by putting other elements into a structure from the Materials Project or the Crystallography Open Database and relaxing it with the learned potential PET-OMat"}, "ground_state": {"method": "r²SCAN", "program": "dft", "energy_above_hull_meV_per_atom": 0, "magnetic_order": "none"}, "notes_on_the_results": {"notes": ["The free electrons' plasma energy is 3.78 eV (5.1 along a, 2.6 along b and 3.1 along c). The plasmon is given for light polarised along a, where the crystal conducts best. That polarisation's ε₁ first rises through zero at 2.42 eV, but with an ε₂ of 9.0 that is too damped to count as a plasmon. The lowest zero that is sharp, or has little loss, is the plasmon at 12.48 eV.", "Up to 8 eV, the mean ε₂ of the transitions between bands has a local peak of 17 at 3.0 eV. For light polarised along a, the ε₂ of the transitions between bands is already over 1 at 0.3 eV, the lowest energy that is looked at, so no onset is given. A clear window, in which it stays under 1 just above the plasmon, is looked for only where the plasmon lies under 5 eV.", "At 633 nm, by axis, ε is −6.3 + 10i along a, 8.0 + 20i along b and 1.7 + 13i along c. Depending on the polarisation, it reflects 59% along a, 49% along b and 44% along c, a contrast of 14 points by the unrounded values.", "Between 0.5 and 5 eV, a small sphere of it in water absorbs with its most prominent peak at 2.23 eV, where its cross-section for each volume is 17 μm² per μm³ and ε is −2.7 + 8.5i for the polarisation that absorbs most. By 5 eV that cross-section has risen further, to 61. The sphere's plasmon needs ε₁ near −3.5 and a small ε₂.", "From 0.54 eV to 2.41 eV, ε₁ is negative for one polarisation and positive for another, and that is the widest of several such stretches. But to count as hyperbolic it has to be larger in size than ε₂ in both, and no such range is 0.05 eV wide. Within that stretch it comes nearest at 1.36 eV, where ε is −24 + 18i along a, 13 + 17i along b and −2.5 + 16i along c."]}, "run_times": {"this_property": ["r²SCAN single point with independent-particle optics (5 atoms, 576 k-points, 50 empty bands, k·p interpolation between the k-points): 8.1 min on 4 vCPUs (AMD EPYC)."]}}